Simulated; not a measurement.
{"material": "amorphous SiO₂/largely crystalline HfO₂ with an oxide layer of 75% Tl and 25% Ti", "family": "dipole layers between amorphous silica and largely crystalline hafnia", "design": {"dopant": "Tl", "codopant": "Ti", "share": 25}, "added_cations_1e14_per_cm2": {"Ti": 1.81, "Tl": 5.44}, "method": "Learned potentials made this structure. NEP89 quenched the two films, and PET-MAD relaxed them, and then, with every mass set to 25 u, melted the middle of the stack at 5000 K, held it at 3200 K for 4.5 ps, cooled it to 1400 K in 9 ps and then to 100 K, and relaxed it. r²SCAN at 500 eV (PAW, Γ point, dipole correction) then relaxed it for up to 12 steps, towards 0.12 eV/Å. Atoms tagged 0 stayed where the potentials put them, and those tagged 2 moved as one body. The undoped stacks' and crystalline oxides' values were calculated beforehand in the DFT code, with the same PAW files. A threshold shift is the vacuum step of a blank, which is the same stack with a layer of HfO₂, less this stack's.", "check_against_measurements": "This method missed its check: for six elements, differences between mean shifts were 0.32 V off, where 0.25 was allowed and predicting no change gives 0.44. That supports a large change's direction, and not its size. The other quantities are unchecked. Measured with Ti alone, in other stacks: about +0.25 V for 1 nm of its oxide (Maeng et al., Applied Physics Letters 96, 082905, 2010). No measured shift was compared for Tl.", "limits": "There is no silicon channel, gate metal or fixed charge, and the layer was put at the interface by hand. The potentials have no explicit long-range electrostatics. PET-MAD's energies favour large dipoles more than r²SCAN's do, so it probably exaggerates differences between layers. The slab's free faces can set its gap. The melt's height is fixed by an assumed volume for each oxide, which the added thickness mostly repeats.", "note": "This is one small glass. Its step scatters from glass to glass by 0.6 to 1.2 V, depending on the layer, so only the mean of many is a prediction. A state's shares are as the DFT code divides it among the atoms, and another division would give other shares.", "zero_of_the_shifts": "The blank only adds HfO₂ to HfO₂, which should shift nothing, yet its vacuum step lies 0.26 ± 0.05 V from that of the stack with no layer, for an unknown cause. So the zero of these shifts is unsure by about that much, and those from the blank were mostly more negative than the measured ones.", "threshold_shift_of_all_cells_V": {"mean": -0.962, "standard_error": 0.072, "cells": 125, "mean_from_the_stack_with_no_layer": -0.69}, "r2SCAN": {"vacuum_step_hafnia_less_silica_eV": -1.531, "slab_gap_eV": 2.628, "highest_filled_state_shares": {"O": 0.56, "Si": 0.01, "Hf": 0.01, "Ti": 0.02, "Tl": 0.4}, "lowest_empty_state_shares": {"O": 0.28, "Si": 0.01, "Hf": 0.06, "Ti": 0.04, "Tl": 0.61}, "threshold_shift_V": -0.414, "largest_force_left_eV_per_angstrom": 0.078, "dopants": {"Ti": {"effective_coordination_number": 3.72, "oxygen_bond_angstrom": 1.82, "share_of_its_oxygens_on_Si": 0.25, "share_of_its_oxygens_on_Hf": 0.5}, "Tl": {"effective_coordination_number": 4.22, "oxygen_bond_angstrom": 2.71, "share_of_its_oxygens_on_Si": 0.38, "share_of_its_oxygens_on_Hf": 0.54}}, "Si_O_Si_bridges": 47, "oxygens_on_one_Si": 3, "O_O_bonds": 0}, "structure_from_the_learned_potentials": {"cell_angstrom": [10.5, 10.5, 29.0], "elements": "O O O O O Si Si O Si Si Si Si O O O O O O Si O O O Si O Si Si O Si Si O O O O O O Si O O O O Si O O O O Si Si Si O O O Si Si Si O O O O O O O Si O O O Si O O Si Si O O Hf Hf O Hf Hf O Hf O O O O O Hf O O O O Hf O O Hf Hf Hf Hf Hf O Hf O O Hf Hf O O O O O O O O Hf O O Hf O Hf O O O O O Hf O O Hf O O O O O Hf O O O O Hf O Hf O O O Hf O Ti Tl Tl Ti Tl O Tl O Tl O O O O Tl O", "tags": "111000101010110100111100010011000101110011101011010100111101110001110000212121122211121111122121111122212111222222222221211111122122211121121222111111111111111", "positions_angstrom": [[7.296, 0.798, 9.594], [1.183, 7.965, 9.65], [9.968, 8.277, 12.691], [3.056, 2.138, 5.347], [9.836, 2.84, 7.64], [6.588, 8.017, 8.597], [9.473, 6.609, 12.322], [6.633, 6.939, 7.393], [2.744, 8.241, 9.351], [5.746, 5.693, 6.905], [7.626, 3.993, 12.448], [9.728, 3.36, 6.086], [9.066, 9.761, 10.644], [3.761, 1.984, 13.043], [7.892, 8.933, 8.442], [2.883, 0.793, 10.929], [4.562, 0.267, 6.515], [6.863, 2.815, 7.58], [6.55, 6.696, 11.614], [1.347, 2.542, 12.137], [7.622, 2.723, 11.399], [6.5, 7.238, 10.057], [1.737, 2.535, 6.181], [1.404, 1.349, 7.257], [3.181, 6.99, 6.76], [0.671, 6.442, 9.952], [0.522, 5.616, 8.589], [4.098, 9.515, 7.381], [9.648, 9.778, 12.168], [3.907, 9.736, 12.81], [2.936, 9.624, 8.533], [5.341, 8.984, 8.27], [10.031, 4.957, 6.211], [0.593, 0.053, 11.988], [1.696, 6.51, 6.359], [1.318, 1.24, 11.158], [3.613, 8.279, 10.692], [2.798, 7.207, 12.97], [3.284, 7.019, 8.395], [5.412, 4.876, 8.266], [4.059, 0.719, 12.052], [0.593, 1.609, 9.761], [6.447, 5.065, 11.905], [1.871, 3.975, 6.949], [7.481, 3.167, 13.891], [6.883, 3.196, 5.985], [1.897, 5.881, 12.567], [2.412, 2.937, 13.312], [3.531, 8.483, 6.258], [2.659, 4.557, 13.142], [0.426, 2.668, 5.225], [3.909, 8.164, 12.261], [5.512, 3.273, 8.38], [0.095, 1.511, 8.213], [9.769, 6.506, 10.71], [7.878, 7.174, 12.397], [1.785, 5.769, 10.947], [0.413, 6.114, 13.18], [6.562, 4.777, 5.856], [5.595, 0.834, 11.573], [8.708, 0.151, 13.191], [8.457, 10.224, 9.227], [9.449, 0.382, 8.115], [4.343, 6.039, 6.18], [8.344, 2.953, 5.378], [6.556, 1.767, 10.638], [5.52, 2.758, 9.885], [5.351, 7.46, 12.436], [0.892, 5.282, 7.051], [4.426, 1.811, 6.138], [4.299, 2.592, 7.561], [5.72, 2.302, 5.29], [7.29, 2.007, 23.345], [0.302, 3.023, 19.614], [2.037, 0.864, 23.764], [0.24, 8.367, 19.584], [3.789, 2.014, 23.344], [5.55, 9.685, 20.091], [8.991, 0.558, 18.073], [2.034, 6.117, 23.772], [0.286, 3.267, 21.766], [9.037, 8.557, 23.714], [5.565, 4.415, 20.063], [7.389, 6.909, 18.073], [1.963, 5.695, 18.33], [5.541, 0.863, 23.768], [5.543, 7.178, 19.807], [2.17, 5.999, 16.252], [0.245, 4.457, 18.161], [7.27, 3.011, 19.618], [0.327, 9.722, 18.05], [0.284, 5.792, 21.958], [3.784, 7.267, 23.342], [2.031, 0.484, 18.502], [9.037, 9.925, 22.235], [3.772, 3.084, 19.638], [7.324, 8.349, 19.594], [3.785, 1.682, 18.026], [5.525, 0.478, 18.512], [7.349, 4.427, 18.146], [9.034, 6.115, 23.775], [0.286, 2.01, 23.345], [5.538, 9.928, 22.239], [5.493, 1.892, 19.948], [5.536, 6.119, 23.771], [2.044, 7.189, 19.714], [2.01, 9.687, 20.09], [3.769, 4.495, 18.193], [7.289, 0.542, 21.947], [5.536, 3.306, 23.719], [9.038, 3.302, 23.727], [2.036, 9.931, 22.236], [2.033, 8.558, 23.708], [0.286, 8.518, 21.755], [7.287, 7.264, 23.344], [0.286, 0.545, 21.949], [9.036, 4.674, 22.252], [7.296, 3.265, 21.766], [5.533, 8.56, 23.714], [2.05, 1.887, 19.934], [3.787, 8.519, 21.756], [0.136, 6.937, 18.041], [9.028, 5.734, 18.613], [9.037, 7.158, 20.009], [9.043, 1.907, 19.644], [5.624, 5.686, 18.394], [0.43, 1.72, 17.965], [7.291, 8.514, 21.758], [3.786, 5.792, 21.959], [3.767, 9.717, 18.157], [3.79, 0.545, 21.952], [5.537, 4.68, 22.25], [2.038, 3.305, 23.719], [4.126, 8.243, 15.308], [2.009, 4.417, 20.066], [7.12, 1.685, 18.042], [0.285, 7.266, 23.341], [3.881, 7.011, 17.95], [3.798, 8.31, 19.622], [9.035, 0.858, 23.765], [9.042, 4.392, 20.137], [7.289, 5.791, 21.958], [2.034, 4.678, 22.248], [3.788, 3.267, 21.762], [3.866, 6.714, 16.101], [2.701, 10.188, 15.169], [7.721, 5.378, 15.372], [7.894, 1.261, 14.496], [6.656, 8.665, 15.045], [8.886, 1.003, 16.041], [0.314, 7.696, 15.498], [9.035, 9.689, 19.977], [4.627, 2.925, 15.749], [2.054, 2.58, 14.824], [5.385, 5.683, 16.249], [6.358, 0.617, 14.907], [8.922, 4.939, 12.605], [0.001, 3.326, 15.69], [7.232, 9.702, 18.06]]}, "structure_after_r2SCAN": {"cell_angstrom": [10.5, 10.5, 29.0], "elements": "O O O O O Si Si O Si Si Si Si O O O O O O Si O O O Si O Si Si O Si Si O O O O O O Si O O O O Si O O O O Si Si Si O O O Si Si Si O O O O O O O Si O O O Si O O Si Si O O Hf Hf O Hf Hf O Hf O O O O O Hf O O O O Hf O O Hf Hf Hf Hf Hf O Hf O O Hf Hf O O O O O O O O Hf O O Hf O Hf O O O O O Hf O O Hf O O O O O Hf O O O O Hf O Hf O O O Hf O Ti Tl Tl Ti Tl O Tl O Tl O O O O Tl O", "tags": "111000101010110100111100010011000101110011101011010100111101110001110000212121122211121111122121111122212111222222222221211111122122211121121222111111111111111", "positions_angstrom": [[7.269, 0.806, 9.579], [1.148, 8.005, 9.57], [9.927, 8.356, 12.628], [3.056, 2.138, 5.347], [9.836, 2.84, 7.64], [6.588, 8.017, 8.597], [9.439, 6.676, 12.258], [6.633, 6.939, 7.393], [2.724, 8.242, 9.334], [5.746, 5.693, 6.905], [7.604, 4.083, 12.347], [9.728, 3.36, 6.086], [9.072, 9.813, 10.608], [3.728, 2.081, 12.997], [7.892, 8.933, 8.442], [2.877, 0.901, 10.878], [4.562, 0.267, 6.515], [6.863, 2.815, 7.58], [6.513, 6.769, 11.611], [1.313, 2.624, 12.103], [7.624, 2.775, 11.346], [6.484, 7.28, 10.059], [1.737, 2.535, 6.181], [1.404, 1.349, 7.257], [3.181, 6.99, 6.76], [0.635, 6.498, 9.918], [0.522, 5.616, 8.589], [4.098, 9.515, 7.381], [9.633, 9.868, 12.125], [3.856, 9.832, 12.729], [2.936, 9.624, 8.533], [5.341, 8.984, 8.27], [10.031, 4.957, 6.211], [0.592, 0.123, 11.978], [1.696, 6.51, 6.359], [1.31, 1.309, 11.139], [3.549, 8.274, 10.697], [2.775, 7.29, 13.005], [3.284, 7.019, 8.395], [5.412, 4.876, 8.266], [4.04, 0.811, 12.011], [0.565, 1.654, 9.756], [6.407, 5.135, 11.851], [1.871, 3.975, 6.949], [7.416, 3.33, 13.804], [6.883, 3.196, 5.985], [1.855, 5.984, 12.563], [2.379, 3.035, 13.263], [3.531, 8.483, 6.258], [2.628, 4.654, 13.104], [0.426, 2.668, 5.225], [3.877, 8.247, 12.262], [5.512, 3.273, 8.38], [0.095, 1.511, 8.213], [9.722, 6.605, 10.645], [7.845, 7.221, 12.403], [1.743, 5.872, 10.946], [0.362, 6.21, 13.151], [6.562, 4.777, 5.856], [5.596, 0.896, 11.589], [8.673, 0.242, 13.117], [8.439, 10.241, 9.204], [9.449, 0.382, 8.115], [4.343, 6.039, 6.18], [8.344, 2.953, 5.378], [6.556, 1.792, 10.624], [5.506, 2.77, 9.884], [5.319, 7.535, 12.426], [0.892, 5.282, 7.051], [4.426, 1.811, 6.138], [4.299, 2.592, 7.561], [5.72, 2.302, 5.29], [7.184, 2.577, 23.069], [0.196, 3.585, 19.352], [1.931, 1.433, 23.488], [0.157, 8.912, 19.324], [3.683, 2.584, 23.069], [5.44, 10.245, 19.813], [8.908, 1.062, 17.891], [1.928, 6.687, 23.496], [0.181, 3.837, 21.49], [8.931, 9.126, 23.438], [5.46, 4.966, 19.794], [7.282, 7.45, 17.82], [1.85, 6.241, 18.056], [5.436, 1.433, 23.492], [5.438, 7.73, 19.556], [2.062, 6.525, 16.001], [0.134, 4.998, 17.876], [7.174, 3.554, 19.353], [0.243, 10.259, 17.807], [0.179, 6.362, 21.682], [3.679, 7.837, 23.066], [1.931, 1.048, 18.244], [8.932, 10.494, 21.96], [3.67, 3.632, 19.37], [7.21, 8.888, 19.336], [3.69, 2.226, 17.775], [5.435, 1.028, 18.234], [7.259, 4.964, 17.885], [8.929, 6.685, 23.499], [0.18, 2.58, 23.069], [5.432, 10.498, 21.964], [5.399, 2.445, 19.672], [5.431, 6.689, 23.496], [1.963, 7.752, 19.425], [1.922, 10.248, 19.818], [3.658, 5.03, 17.928], [7.184, 1.112, 21.671], [5.43, 3.875, 23.444], [8.932, 3.872, 23.452], [1.93, 10.5, 21.96], [1.928, 9.128, 23.432], [0.18, 9.088, 21.479], [7.182, 7.834, 23.068], [0.18, 1.115, 21.674], [8.931, 5.244, 21.977], [7.19, 3.834, 21.49], [5.427, 9.129, 23.438], [1.948, 2.45, 19.671], [3.682, 9.089, 21.48], [0.039, 7.478, 17.808], [8.929, 6.294, 18.362], [8.933, 7.721, 19.751], [8.941, 2.466, 19.416], [5.527, 6.227, 18.149], [0.313, 2.262, 17.73], [7.186, 9.084, 21.482], [3.68, 6.361, 21.683], [3.669, 10.253, 17.86], [3.684, 1.115, 21.676], [5.431, 5.249, 21.974], [1.933, 3.874, 23.444], [4.208, 8.634, 15.078], [1.896, 4.98, 19.793], [7.045, 2.225, 17.784], [0.179, 7.836, 23.066], [3.818, 7.54, 17.669], [3.706, 8.861, 19.335], [8.93, 1.428, 23.49], [8.944, 4.955, 19.869], [7.183, 6.361, 21.682], [1.928, 5.247, 21.973], [3.683, 3.837, 21.487], [3.81, 7.128, 15.835], [2.658, 10.475, 15.11], [7.631, 5.624, 15.213], [7.833, 1.464, 14.34], [6.756, 8.948, 15.052], [8.849, 1.355, 15.846], [0.187, 8.19, 15.251], [8.932, 10.249, 19.707], [4.638, 3.367, 15.523], [2.006, 2.715, 14.778], [5.322, 6.101, 16.026], [6.308, 0.858, 14.844], [8.921, 4.996, 12.459], [-0.06, 3.693, 15.459], [7.13, 10.228, 17.81]]}, "run_times": ["melt and quench of 2 cells with the learned potential PET-MAD, 64 runs (159 atoms): 1,997 to 5,311 s each on 4 vCPUs (AMD EPYC, Intel Xeon).", "r²SCAN relaxation, 125 runs (159 atoms): 112 to 1,273 s each on 16 vCPUs (AMD EPYC, Intel Xeon).", "HSE06 single point, 4 runs (159 atoms): 459 to 720 s each on 16 vCPUs (AMD EPYC)."]}